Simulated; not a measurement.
{"material": "amorphous Si₆₁Y₃₉ oxynitride with 17% N", "nominal_atomic_percent": {"N": 10.62, "O": 51.84, "Si": 22.9, "Y": 14.64}, "how_its_cells_were_made": "The learned potential PET-MAD-S 1.6 cooled 6 melts of about 100 atoms (starting temperature 3900 to 4300 K) at 87 to 95 K/ps, with its pressure corrected to DFT's, to 45% of their starting temperature, and then to 300 K in a few ps. VASP, in r²SCAN+rVV10 without spin, then relaxed each glass's atoms and volume at 0 K. Springs kept the hot anions from pairing. So fast a quench leaves more disorder than a real glass has, and the composition may really crystallise or unmix.", "cell": "Number 5 of 6. One cell's values scatter about the glass's.", "atoms_in_the_cell": {"N": 10, "O": 50, "Si": 22, "Y": 14}, "structure": {"method": "A learned potential's quench, last relaxed in r²SCAN+rVV10 by our DFT code.", "cubic_cell_side_angstrom": 10.719, "positions_angstrom": {"N": [[4.22, 2.43, 4.48], [6.08, 2.14, 10.13], [6.78, 8.72, 6.59], [3.33, 6.14, 9.88], [9.69, 4.09, 6.56], [9.23, 1.5, 5.27], [4.12, 7.49, 6.11], [1.5, 6.68, 1.28], [1.95, 4.81, 7.84], [4.41, 8.8, 8.37]], "O": [[10.34, 0.8, 2.73], [8.4, 10.09, 3.66], [3.6, 8.25, 0.84], [2.97, 5.36, 4.75], [0.08, 3.48, 4.13], [3.41, 4.08, 2.27], [9.05, 6.9, 6.95], [6.76, 2.42, 7.25], [4.24, 0.16, 6.4], [1.57, 1.82, 8.6], [10.44, 10.34, 10.31], [10.37, 4.64, 1.85], [1.29, 10.69, 4.63], [10.54, 8.53, 3.44], [2.3, 7.8, 3.64], [5.75, 6.7, 8.09], [0.18, 6.06, 4.03], [9.29, 9.47, 6.39], [2.21, 9.8, 7.33], [2.04, 1.87, 2.93], [0.99, 4.59, 10.29], [3.61, 0.49, 9.28], [1.69, 10.17, 1.95], [7.87, 4.96, 0.49], [7.56, 7.29, 9.98], [8.52, 4.75, 3.73], [5.78, 4.29, 8.83], [1.09, 7.88, 5.83], [4.26, 10.44, 3.82], [6.4, 3.82, 2.35], [6.5, 10.71, 8.62], [3.19, 3.34, 10.02], [1.52, 8.18, 9.77], [5.36, 6.15, 4.02], [4.2, 2.48, 7.88], [8.3, 7.65, 4.62], [7.23, 5.1, 6.61], [5.73, 10.06, 0.35], [0.84, 2.33, 6.3], [6.37, 0.96, 4.99], [4.34, 1.81, 1.7], [9.95, 6.51, 0.01], [9.46, 0.97, 8.22], [8.49, 7.9, 2.03], [5.33, 6.18, 1.21], [9.81, 2.36, 10.34], [8.01, 1.88, 2.92], [8.08, 0.58, 10.69], [4.79, 4.87, 6.39], [8.87, 5.12, 8.79]], "Si": [[10.2, 2.88, 5.53], [2.49, 7.33, 0.04], [10.1, 4.77, 3.47], [9.01, 0.88, 3.7], [8.88, 8.57, 3.43], [3.52, 2.57, 2.9], [1.17, 0.51, 3.08], [3.69, 10.23, 7.93], [5.38, 8.07, 7.17], [4.77, 0.86, 4.91], [0.38, 5.57, 0.73], [6.5, 0.45, 10.14], [5.83, 2.64, 8.5], [5.91, 5.22, 7.52], [0.83, 7.5, 4.28], [3.07, 2.02, 9.01], [4.34, 6.05, 5.28], [2.45, 4.79, 9.43], [8.77, 5.32, 7.13], [8.48, 6.02, 10.14], [9.51, 0.82, 9.86], [8.31, 8.17, 6.21]], "Y": [[5.48, 7.78, 10.24], [0.27, 0.13, 6.72], [10.72, 3.35, 8.47], [2.74, 3.6, 6.09], [0.05, 8.75, 0.89], [6.83, 3.09, 4.39], [7.08, 6.03, 2.51], [8.09, 2.8, 0.97], [3.46, 6.23, 2.56], [3.91, 10.4, 1.56], [7.57, 0.32, 6.8], [2.92, 9.26, 5.14], [2.26, 7.33, 7.76], [5.02, 3.94, 0.65]]}}, "density": {"method": "The volume that VASP's r²SCAN+rVV10 gave after the learned potential's quench.", "known_error": "It was 4% from the measured density (root mean square) in 45 oxide glasses and dense films.", "g_per_cm3": 3.78}, "thermal_conductivity": {"method": "Calculated by the harmonic theory of Allen and Feldman, in r²SCAN+rVV10 without spin, by our plane-wave PAW DFT code. That relaxed the cell's atoms again at its volume, to 0.003 eV/Å, and found its force constants by perturbation theory, at 500 eV and Γ. They were interpolated to 4×4×4 wavevectors, with the long-ranged forces of the Born charges. A mode's diffusivity sums its couplings to the others by the heat flux, and we gave that sum's delta function a Gaussian's standard deviation of 1.4 meV, which is four spacings of the lower half of the modes. The modes have Bose–Einstein statistics, and the structure is frozen at every temperature. Anharmonicity, the long free paths of sound waves, any electrons' heat and a film's interfaces are left out.", "known_error": "It usually reads low, and it failed its check on films. For about 55 bulk oxide glasses at room temperature, it gave a median 0.8 of the measured value, and 0.65 to 1.1 for eight in ten. About a quarter of those were measured as diffusivities, which we multiplied by our own heat capacities. For 19 oxide and nitride films the median was 0.8 too, but that range was 0.5 to 1.6, and it predicted the changes between one laboratory's films no better than assuming none. In–Zn and In–Ga–Zn oxides read 0.45 to 0.75, and no oxide of Hf or Zr could be checked. Other temperatures are nearly unchecked, and the cold values can be much lower still, as Si₃N₄'s was at 100 K.", "at_300_k_w_per_m_k": 0.786, "along_x_y_and_z_at_300_k_w_per_m_k": [0.783, 0.863, 0.712], "by_temperature_w_per_m_k": {"100 K": 0.399, "150 K": 0.549, "200 K": 0.654, "250 K": 0.73, "300 K": 0.786, "400 K": 0.862, "500 K": 0.908, "600 K": 0.937}}, "dielectric_response": {"method": "Perturbation theory in r²SCAN+rVV10 by our DFT code, on a shifted 2×2×2 mesh, with the ions' part from the harmonic modes at Γ. One soft mode can dominate that part in a cell.", "known_error": "These weren't themselves checked against measurements. In 356 oxide cells both constants were a median 2% above those of a method in VASP, whose static constant erred by about 25% against measured oxides. That one was 1.6 to 1.8 times too high for five of nine films with much La or Zr, and only 0.4 to 0.6 of the four highest measured constants, those of Nb₂O₅, SrTa₂O₆, LaLuO₃ and a bismuth borate.", "electronic_dielectric_constant": 3.26, "static_dielectric_constant": 10.9, "mean_born_charges_e": {"N": -2.31, "O": -1.98, "Si": 3.2, "Y": 3.7}}, "run_times": ["r²SCAN+rVV10 relaxation, perturbation theory with a field and Allen–Feldman sums in our DFT code (96 atoms): 387 s on 16 vCPUs (AMD EPYC)."]}